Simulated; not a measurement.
{"formula": "GaCr4Te8", "space_group": "F-43m", "property": "electric field gradients and quadrupole couplings", "method": {"name": "r²SCAN+rVV10", "program": "dft", "known_error": "In our tests on 74 crystals, none a known magnet or with a U, 83 quadrupole couplings lay typically 10% from the measured ones, but small ones can be far off, and in four salts with nearly degenerate d orbitals Fe's Mössbauer splittings were mostly 1.6 to 3 times too large."}, "notes": ["The gradients are for atoms at rest. Vzz is the tensor's principal value of largest size. A coupling is the size of eQVzz/h, for the isotope's tabulated quadrupole moment Q (Stone, IAEA, INDC(NDS)-0833, 2021). A site's number counts its element's sites in the structure's order.", "Spin–orbit coupling is left out, which can move the gradients at and beside Te. In our tests it moved some heavy elements' by next to nothing, and Bi's in Bi₂Se₃ by over half.", "The gradients are those of the magnetic state, whose order, uneven filling of the orbitals or slight distortion can give a site a gradient or an asymmetry that the structure's symmetry forbids. Where it makes a site's atoms differ, the largest is given. An NQR line leaves out the hyperfine field of that order, which would split it.", "The remaining notes are on the crystal's structure and ground state.", "r²SCAN+rVV10 can give a metal moments that are too large, or that the real one lacks, and can choose the wrong order."], "caution": "Some of these results are doubtful; see the notes after them.", "structure": {"cell": {"a": 11.22}, "sites": [["Ga", "4a", 0, 0, 0], ["Cr", "16e", 0.3817, 0.3817, 0.3817], ["Te", "16e", 0.1352, 0.1352, 0.1352], ["Te", "16e", 0.6212, 0.6212, 0.6212]], "relaxed_in": "r²SCAN+rVV10", "starting_structure": "a calculated one, made by putting other elements into a structure from the Materials Project or the Crystallography Open Database and relaxing it with the learned potential PET-OMat"}, "values": {"sites": {"Ga": {"Vzz_1e21_V_per_m2": 0.0}, "Cr": {"Vzz_1e21_V_per_m2": -0.47, "asymmetry": 0.0, "Vzz_axis": "along ⟨111⟩", "isotope": "53Cr", "quadrupole_coupling_size_MHz": 1.69, "highest_NQR_line_MHz": 0.845}, "Te1": {"Vzz_1e21_V_per_m2": 26.3, "asymmetry": 0.0}, "Te2": {"Vzz_1e21_V_per_m2": -7.23, "asymmetry": 0.0}}}, "ground_state": {"method": "r²SCAN+rVV10", "program": "dft", "energy_above_hull_meV_per_atom": 8, "magnetic_order": "ferromagnetic"}, "notes_on_the_results": {"notes": ["Among the atoms of Cr, Vzz lies along 4 different directions.", "By Löwdin's projections, Cr's d orbitals hold 4.88 electrons, and dxy + dx²−y² − (dxz + dyz)/2 − dz² is −0.03, with z along the axis of Vzz. These counts move charge from anions to cations, so they compare only between sites with like neighbours, and to about 0.03 electron. A positive imbalance makes Vzz more positive, but uneven p orbitals, which aren't counted, often outweigh it.", "At Te1 and Te2, a coarser mesh of k-points may change the gradient by up to a quarter, or by 0.04 × 10²¹ V/m² where it is small."]}, "run_times": {"this_property": ["r²SCAN+rVV10 single point with electric field gradients, 2 runs (13 atoms, spin-polarised): 41 s (7×7×7 k-mesh) and 49 s (8×8×8 k-mesh) on 16 vCPUs (AMD EPYC).", "r²SCAN+rVV10 single point (13 atoms, 8×8×8 k-mesh, spin-polarised): 54 s on 16 vCPUs (AMD EPYC).", "Together these used 38 vCPU-minutes."]}}